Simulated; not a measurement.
{"formula": "Ca8In2SiN4", "space_group": "Ibam", "property": "orbital make-up of the electronic states", "method": {"name": "r²SCAN, with Löwdin's projections of the states", "program": "our DFT code", "known_error": "In our tests on 61 crystals, our DFT code and VASP agreed within 0.05 eV on a centre and 1 point on a share nine times in ten, but another choice of orbitals often changes a share by 10 to 60% of itself, and typically moves a centre by 0.1 eV, or by 0.3 for an early metal's d and 0.7 for a metal's p."}, "notes": ["Our DFT code projects the states on free atoms' orbitals, made orthogonal by Löwdin's method, and our own script averages over energy, so counts and shares are approximate.", "A shell's centre is the mean energy of the middle 80% of its filled states, over all its element's atoms, and its marks are the means around their 10% and 90% points. Its count includes its share of the bonds, so a formally empty shell has one too.", "What a shell has below the lowest energy that is counted, as in the 2s bands of N, O and F, is left out, so its count can be short.", "Energies are from the valence-band top, and states are counted down to −12 eV, or −17 for In 5s. A shell may have gaps between its marks, so its centre is a mean and needn't be a level. Weight in a distant band can pull a mark far out, and the centre too.", "The shares of the highest filled and the lowest empty state are means over any states that are degenerate with them. Those within 0.3 eV can differ, since a flatter band nearby can outweigh that state.", "The rest of the states lies in shells that aren't named, such as most elements' outer s, or in no orbital, as between the atoms. Most metals' empty p shells aren't projected on, so their neighbours' counts and shares take in part of that weight.", "The empty d shell of Ca is projected on for the shares, and not for the counts.", "The d shell of Ca is wide enough to take in part of the neighbours' states, so its weight in the filled states can be too high.", "These states are calculated without spin–orbit coupling, which would split In 5p."], "caution": "The crystal's structure or ground state is in some doubt; see the notes after the results.", "values": {"filled_shells": {"In 5s": {"electrons_per_atom": 1.5, "centre_eV": -5.34, "lower_mark_eV": -6.3, "upper_mark_eV": -3.5}, "In 5p": {"electrons_per_atom": 3.5, "centre_eV": -1.18, "lower_mark_eV": -3.0, "upper_mark_eV": -0.4}, "Si 3p": {"electrons_per_atom": 1.1, "centre_eV": -5.16, "lower_mark_eV": -5.4, "upper_mark_eV": -4.8}, "N 2p": {"electrons_per_atom": 4.8, "centre_eV": -3.56, "lower_mark_eV": -5.6, "upper_mark_eV": -2.2}}, "shares_within_0.3_eV_of_the_valence_band_top_percent": {"Ca 3d": 43, "In 5p": 40, "N 2p": 3, "the rest": 13}, "shares_within_0.3_eV_of_the_conduction_band_bottom_percent": {"Ca 3d": 61, "In 5p": 7, "N 2p": 3, "In 5s": 3, "the rest": 26}, "shares_of_the_highest_filled_state_percent": {"In 5p": 55, "Ca 3d": 35, "N 2p": 4, "the rest": 6}, "shares_of_the_lowest_empty_state_percent": {"Ca 3d": 44, "In 5s": 14, "In 5p": 6, "N 2p": 4, "the rest": 31}}, "structure": {"cell": {"a": 9.662, "b": 12.889, "c": 10.876}, "sites": [["Ca", "8f", 0.3051, 0, 0.25], ["Ca", "8g", 0, 0.2275, 0.25], ["Ca", "8j", 0.1073, 0.0759, 0], ["Ca", "8j", 0.2167, 0.8316, 0], ["In", "8j", 0.0493, 0.6143, 0], ["Si", "4a", 0, 0, 0.25], ["N", "16k", 0.1017, 0.0765, 0.3482]], "relaxed_in": "r²SCAN", "starting_structure": "a calculated one from the Open Quantum Materials Database"}, "ground_state": {"method": "r²SCAN", "program": "our DFT code", "energy_above_hull_meV_per_atom": 0, "magnetic_order": "none"}, "notes_on_the_results": {"notes": ["The remaining notes are on the crystal's structure and ground state.", "In r²SCAN, a gap as narrow as this crystal's is often half the real one, or less."]}, "run_times": {"this_property": ["Our DFT code, r²SCAN single point with density of states, 2 runs (30 atoms, 4×4×4 k-mesh, 7×7×7 k-mesh for the density of states): 1.9 to 2.0 min each on 16 vCPUs (Intel Xeon).", "Of these, the runs added for the analysis of the shells (methods run: r²SCAN) used 31 vCPU-minutes.", "Of these, the runs added for the analysis of the band edges (methods run: r²SCAN) used 32 vCPU-minutes.", "A calculation may also rest on runs that weren't added for it."]}}